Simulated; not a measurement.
{"formula": "Fe21O23", "space_group": "P1", "property": "electric field gradients and quadrupole couplings", "method": {"name": "r²SCAN+U (U = 2.5 eV on Fe)", "program": "dft", "known_error": "In our tests on 74 crystals, none a known magnet or with a U, 83 quadrupole couplings lay typically 10% from the measured ones, but small ones can be far off, and in four salts with nearly degenerate d orbitals Fe's Mössbauer splittings were mostly 1.6 to 3 times too large."}, "notes": ["The gradients are for atoms at rest. Vzz is the tensor's principal value of largest size. A coupling is the size of eQVzz/h, for the isotope's tabulated quadrupole moment Q (Stone, IAEA, INDC(NDS)-0833, 2021). A site's number counts its element's sites in the structure's order.", "The gradients are those of the magnetic state, whose order, uneven filling of the orbitals or slight distortion can give a site a gradient or an asymmetry that the structure's symmetry forbids. Where it makes a site's atoms differ, the largest is given. An NQR line leaves out the hyperfine field of that order, which would split it.", "The remaining notes are on the crystal's structure and ground state.", "In our tests on oxides, the gap in r²SCAN with a U missed measured ones by 0.5 eV on average, and was about as often too wide as too narrow.", "r²SCAN+U can choose the wrong magnetic order, or give one to a crystal that really has none."], "caution": "Some of these results are doubtful; see the notes after them.", "structure": {"cell": {"a": 6.864, "b": 8.032, "c": 9.658, "alpha": 82.28, "beta": 73.12, "gamma": 64.49}, "sites": [["Fe", "1a", 0, 0, 0], ["Fe", "1a", 0.0155, 0.4384, 0.3542], ["Fe", "1a", 0.0649, 0.8788, 0.7088], ["Fe", "1a", 0.1023, 0.313, 0.0538], ["Fe", "1a", 0.1659, 0.7366, 0.4001], ["Fe", "1a", 0.2531, 0.614, 0.0988], ["Fe", "1a", 0.2871, 0.0572, 0.4436], ["Fe", "1a", 0.3349, 0.4763, 0.7893], ["Fe", "1a", 0.3858, 0.9031, 0.1414], ["Fe", "1a", 0.4134, 0.3567, 0.4825], ["Fe", "1a", 0.4573, 0.8024, 0.8232], ["Fe", "1a", 0.5124, 0.2205, 0.1805], ["Fe", "1a", 0.5509, 0.6487, 0.521], ["Fe", "1a", 0.5763, 0.0978, 0.8763], ["Fe", "1a", 0.6688, 0.9648, 0.578], ["Fe", "1a", 0.7313, 0.3953, 0.9245], ["Fe", "1a", 0.7691, 0.8174, 0.2716], ["Fe", "1a", 0.8183, 0.2624, 0.6243], ["Fe", "1a", 0.8396, 0.7085, 0.9725], ["Fe", "1a", 0.8886, 0.1375, 0.3132], ["Fe", "1a", 0.9445, 0.5591, 0.6688], ["O", "1a", 0.0172, 0.4527, 0.8796], ["O", "1a", 0.085, 0.8549, 0.2008], ["O", "1a", 0.1092, 0.2974, 0.5459], ["O", "1a", 0.1572, 0.7469, 0.9077], ["O", "1a", 0.2003, 0.1783, 0.2454], ["O", "1a", 0.2334, 0.6046, 0.6063], ["O", "1a", 0.2999, 0.0546, 0.9607], ["O", "1a", 0.3192, 0.4707, 0.289], ["O", "1a", 0.3741, 0.8965, 0.6298], ["O", "1a", 0.3991, 0.3654, 0.9892], ["O", "1a", 0.4297, 0.8124, 0.343], ["O", "1a", 0.5364, 0.2215, 0.6631], ["O", "1a", 0.5328, 0.6556, 0.0098], ["O", "1a", 0.5761, 0.0904, 0.3814], ["O", "1a", 0.6566, 0.5164, 0.7178], ["O", "1a", 0.6848, 0.9564, 0.0852], ["O", "1a", 0.7312, 0.3934, 0.4371], ["O", "1a", 0.775, 0.8331, 0.7667], ["O", "1a", 0.8426, 0.2391, 0.1129], ["O", "1a", 0.8566, 0.7159, 0.4622], ["O", "1a", 0.8591, 0.146, 0.8178], ["O", "1a", 0.9768, 0.5602, 0.1512], ["O", "1a", 0.9888, 0.02, 0.5041]], "relaxed_in": "r²SCAN+U (U = 2.5 eV on Fe)", "starting_structure": "a calculated one from the Materials Project"}, "values": {"sites": {"Fe1": {"Vzz_1e21_V_per_m2": 13.4, "asymmetry": 0.01}, "Fe2": {"Vzz_1e21_V_per_m2": 15.3, "asymmetry": 0.28}, "Fe3": {"Vzz_1e21_V_per_m2": 15.2, "asymmetry": 0.13}, "Fe4": {"Vzz_1e21_V_per_m2": -2.45, "asymmetry": 0.94}, "Fe5": {"Vzz_1e21_V_per_m2": 15.5, "asymmetry": 0.22}, "Fe6": {"Vzz_1e21_V_per_m2": 4.05, "asymmetry": 0.54}, "Fe7": {"Vzz_1e21_V_per_m2": -5.36, "asymmetry": 0.99}, "Fe8": {"Vzz_1e21_V_per_m2": 15.4, "asymmetry": 0.06}, "Fe9": {"Vzz_1e21_V_per_m2": 14.9, "asymmetry": 0.12}, "Fe10": {"Vzz_1e21_V_per_m2": 17.5, "asymmetry": 0.22}, "Fe11": {"Vzz_1e21_V_per_m2": 14.4, "asymmetry": 0.29}, "Fe12": {"Vzz_1e21_V_per_m2": 16.3, "asymmetry": 0.17}, "Fe13": {"Vzz_1e21_V_per_m2": 12.6, "asymmetry": 0.32}, "Fe14": {"Vzz_1e21_V_per_m2": 11.4, "asymmetry": 0.18}, "Fe15": {"Vzz_1e21_V_per_m2": 14.9, "asymmetry": 0.4}, "Fe16": {"Vzz_1e21_V_per_m2": 15.7, "asymmetry": 0.02}, "Fe17": {"Vzz_1e21_V_per_m2": 13.8, "asymmetry": 0.34}, "Fe18": {"Vzz_1e21_V_per_m2": 2.44, "asymmetry": 0.29}, "Fe19": {"Vzz_1e21_V_per_m2": 15.0, "asymmetry": 0.21}, "Fe20": {"Vzz_1e21_V_per_m2": 15.5, "asymmetry": 0.08}, "Fe21": {"Vzz_1e21_V_per_m2": 14.9, "asymmetry": 0.15}, "O1": {"Vzz_1e21_V_per_m2": -3.33, "asymmetry": 0.33, "Vzz_axis": "towards a neighbouring Fe", "isotope": "17O", "quadrupole_coupling_size_MHz": 2.06, "highest_NQR_line_MHz": 0.606}, "O2": {"Vzz_1e21_V_per_m2": -0.82, "asymmetry": 0.91, "Vzz_axis": "at 73° to its shortest bond (to Fe)", "isotope": "17O", "quadrupole_coupling_size_MHz": 0.505, "highest_NQR_line_MHz": 0.135}, "O3": {"Vzz_1e21_V_per_m2": -3.74, "asymmetry": 0.13, "Vzz_axis": "towards a neighbouring Fe", "isotope": "17O", "quadrupole_coupling_size_MHz": 2.32, "highest_NQR_line_MHz": 0.693}, "O4": {"Vzz_1e21_V_per_m2": 1.74, "asymmetry": 0.14, "Vzz_axis": "towards a neighbouring Fe", "isotope": "17O", "quadrupole_coupling_size_MHz": 1.08, "highest_NQR_line_MHz": 0.321}, "O5": {"Vzz_1e21_V_per_m2": 2.52, "asymmetry": 0.69, "Vzz_axis": "towards a neighbouring Fe", "isotope": "17O", "quadrupole_coupling_size_MHz": 1.56, "highest_NQR_line_MHz": 0.435}, "O6": {"Vzz_1e21_V_per_m2": 0.57, "asymmetry": 0.32, "Vzz_axis": "at 38° to its shortest bond (to Fe)", "isotope": "17O", "quadrupole_coupling_size_MHz": 0.353, "highest_NQR_line_MHz": 0.104}, "O7": {"Vzz_1e21_V_per_m2": -3.02, "asymmetry": 0.82, "Vzz_axis": "towards a neighbouring Fe", "isotope": "17O", "quadrupole_coupling_size_MHz": 1.87, "highest_NQR_line_MHz": 0.509}, "O8": {"Vzz_1e21_V_per_m2": -3.28, "asymmetry": 0.46, "Vzz_axis": "towards a neighbouring Fe", "isotope": "17O", "quadrupole_coupling_size_MHz": 2.03, "highest_NQR_line_MHz": 0.586}, "O9": {"Vzz_1e21_V_per_m2": -3.05, "asymmetry": 0.33, "Vzz_axis": "towards a neighbouring Fe", "isotope": "17O", "quadrupole_coupling_size_MHz": 1.89, "highest_NQR_line_MHz": 0.554}, "O10": {"Vzz_1e21_V_per_m2": 1.49, "asymmetry": 0.11, "Vzz_axis": "at 33° to its shortest bond (to Fe)", "isotope": "17O", "quadrupole_coupling_size_MHz": 0.92, "highest_NQR_line_MHz": 0.275}, "O11": {"Vzz_1e21_V_per_m2": -1.21, "asymmetry": 0.34, "Vzz_axis": "at 17° to its shortest bond (to Fe)", "isotope": "17O", "quadrupole_coupling_size_MHz": 0.75, "highest_NQR_line_MHz": 0.22}, "O12": {"Vzz_1e21_V_per_m2": -1.66, "asymmetry": 0.27, "Vzz_axis": "at 24° to its shortest bond (to Fe)", "isotope": "17O", "quadrupole_coupling_size_MHz": 1.03, "highest_NQR_line_MHz": 0.304}, "O13": {"Vzz_1e21_V_per_m2": -2.67, "asymmetry": 0.36, "Vzz_axis": "at 87° to its shortest bond (to Fe)", "isotope": "17O", "quadrupole_coupling_size_MHz": 1.65, "highest_NQR_line_MHz": 0.483}, "O14": {"Vzz_1e21_V_per_m2": 0.8, "asymmetry": 0.93, "Vzz_axis": "at 33° to its shortest bond (to Fe)", "isotope": "17O", "quadrupole_coupling_size_MHz": 0.496, "highest_NQR_line_MHz": 0.133}, "O15": {"Vzz_1e21_V_per_m2": 1.12, "asymmetry": 0.82, "Vzz_axis": "at 17° to its shortest bond (to Fe)", "isotope": "17O", "quadrupole_coupling_size_MHz": 0.691, "highest_NQR_line_MHz": 0.188}, "O16": {"Vzz_1e21_V_per_m2": 1.04, "asymmetry": 0.66, "Vzz_axis": "at 61° to its shortest bond (to Fe)", "isotope": "17O", "quadrupole_coupling_size_MHz": 0.643, "highest_NQR_line_MHz": 0.18}, "O17": {"Vzz_1e21_V_per_m2": -1.54, "asymmetry": 0.49, "Vzz_axis": "at 87° to its shortest bond (to Fe)", "isotope": "17O", "quadrupole_coupling_size_MHz": 0.952, "highest_NQR_line_MHz": 0.274}, "O18": {"Vzz_1e21_V_per_m2": 0.67, "asymmetry": 0.1, "Vzz_axis": "at 32° to its shortest bond (to Fe)", "isotope": "17O", "quadrupole_coupling_size_MHz": 0.414, "highest_NQR_line_MHz": 0.124}, "O19": {"Vzz_1e21_V_per_m2": -2.71, "asymmetry": 0.53, "Vzz_axis": "at 89° to its shortest bond (to Fe)", "isotope": "17O", "quadrupole_coupling_size_MHz": 1.68, "highest_NQR_line_MHz": 0.479}, "O20": {"Vzz_1e21_V_per_m2": -1.15, "asymmetry": 0.98, "isotope": "17O", "quadrupole_coupling_size_MHz": 0.712, "highest_NQR_line_MHz": 0.189}, "O21": {"Vzz_1e21_V_per_m2": -2.93, "asymmetry": 0.1, "Vzz_axis": "towards a neighbouring Fe", "isotope": "17O", "quadrupole_coupling_size_MHz": 1.82, "highest_NQR_line_MHz": 0.544}, "O22": {"Vzz_1e21_V_per_m2": 1.99, "asymmetry": 0.82, "Vzz_axis": "towards a neighbouring Fe", "isotope": "17O", "quadrupole_coupling_size_MHz": 1.23, "highest_NQR_line_MHz": 0.336}, "O23": {"Vzz_1e21_V_per_m2": 0.97, "asymmetry": 0.6, "Vzz_axis": "at 58° to its shortest bond (to Fe)", "isotope": "17O", "quadrupole_coupling_size_MHz": 0.603, "highest_NQR_line_MHz": 0.17}}}, "ground_state": {"method": "r²SCAN+U", "program": "dft", "energy_above_hull_meV_per_atom": 42, "magnetic_order": "antiferromagnetic"}, "notes_on_the_results": {"notes": ["By Löwdin's projections, O1's p orbital along the axis of Vzz holds 1.79 electrons, and the two across it 1.73 each on average; O3's p orbital along the axis of Vzz holds 1.80 electrons, and the two across it 1.72 each on average; O8's p orbital along the axis of Vzz holds 1.80 electrons, and the two across it 1.73 each on average. These counts move charge from anions to cations, so they compare only between sites with like neighbours, and to about 0.03 electron. In our tests an imbalance of under 0.2 electron followed the gradient poorly.", "Where the asymmetry is near 1, Vzz's sign and axis say little.", "The remaining notes are on the crystal's structure and ground state.", "The lowest calculated mixture of competing phases rests on the fitted energy of Fe, with which that metal's compounds are usually off by 0.1 eV for each of its atoms, and seldom by over 0.3. Alloys and other metal-rich compounds of Fe are left out in r²SCAN+U, and one of them might lower the mixture.", "The electrons with a U may settle in several states, and this is the lowest that a search found in this cell."]}, "run_times": {"this_property": ["r²SCAN+U single point with electric field gradients (88 atoms, 50 k-points, spin-polarised): 20 min on 32 vCPUs (AMD EPYC).", "r²SCAN+U single point (88 atoms, 50 k-points, spin-polarised): 23 min on 32 vCPUs (AMD EPYC).", "Together these used 23 vCPU-hours."]}}